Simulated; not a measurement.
{"formula": "Y2Cu(SO4)2(TeO3)2", "space_group": "P-1", "property": "vacancy", "of": {"defect": "Te vacancy", "charge": 0}, "method": {"name": "r²SCAN supercell, relaxed in a fixed cell", "program": "dft", "known_error": "In 25 pure metals the vacancy's energy was 0.3 eV from the measured one on average and up to 1.1 eV off, and five vacancies other than O's in compounds with a gap were 0.2 to 1.1 eV too low; no alloy or metallic compound was checked, and of magnetic compounds only two oxides, whose O vacancies were 0.3 and 0.9 eV too high."}, "notes": ["It is in an antiferromagnetic supercell of 126 atoms that repeats every 11.9 Å.", "In the compound the chemical potential of Te is at most its element's, and wherever it is lower, the vacancy costs less by as much.", "Only the neutral defect was calculated, though in a crystal with a gap a charged one may cost less.", "The values leave out spin–orbit coupling.", "The remaining notes are on the crystal's structure and ground state.", "r²SCAN can choose the wrong magnetic order, or give one to a crystal that really has none."], "caution": "Some of these results are doubtful; see the notes after them.", "structure": {"cell": {"a": 5.162, "b": 7.847, "c": 8.132, "alpha": 62.34, "beta": 74.11, "gamma": 85.26}, "sites": [["Y", "2i", 0.0673, 0.2505, 0.5206], ["Cu", "1a", 0, 0, 0], ["Te", "2i", 0.4925, 0.7279, 0.1528], ["S", "2i", 0.2568, 0.7461, 0.7507], ["O", "2i", 0.1477, 0.5842, 0.7391], ["O", "2i", 0.1415, 0.7436, 0.937], ["O", "2i", 0.1773, 0.9212, 0.5935], ["O", "2i", 0.2528, 0.928, 0.1562], ["O", "2i", 0.2542, 0.56, 0.3885], ["O", "2i", 0.2705, 0.1864, 0.7568], ["O", "2i", 0.4473, 0.2606, 0.2861]], "relaxed_in": "r²SCAN", "starting_structure": "a measured one from the Crystallography Open Database"}, "values": {"formation_energy_with_its_atom_put_in_its_element_eV": 6.24, "the_same_with_no_atom_moved_eV": 9.13, "element_as": "trigonal Te (space group P3_121)", "change_of_net_moment_muB": 0.0}, "ground_state": {"method": "r²SCAN", "program": "dft", "energy_above_hull_meV_per_atom": 0, "magnetic_order": "antiferromagnetic"}, "notes_on_the_results": {"notes": ["In the unrelaxed cell, electrons or holes crowd the bands, for which our own rough estimate has taken 0.15 eV off. Without such corrections, relaxing gains 3.03 eV.", "Relaxing moves the nearest atoms: 3 O by between 0.97 Å inwards and 0.15 Å outwards. That counts only the distance from the site, and the whole move is up to 1.75 Å. The distances that shorten by 0.4 Å or more, to under 3.6 Å, are 1 O–O from 2.90 to 1.40 Å, 1 O–O from 2.62 to 1.49 Å, 1 O–Y from 4.28 to 3.54 Å, 1 Cu–O from 4.70 to 2.96 Å, 1 Cu–O from 3.88 to 3.07 Å and 1 O–O from 4.61 to 3.14 Å.", "The crystal's gap in r²SCAN is 1.69 eV, and the vacancy leaves 1.0 electrons in it, about 0.4 eV above the valence band. Its empty levels lie down to about 0.2 eV under the conduction band, and further filled levels lie up to about 0.2 eV above the valence band.", "A learned potential (PET-OMat) gave DFT its first guess. It also pushed the atoms around this vacancy to look for other minima, and the lowest that it reached in that way led DFT to the form that counts. Such a search can miss a still lower one. Six further starting structures for DFT had a new bond between two of the vacancy's anions, or one anion moved into the empty site. Those gave no clearly lower form. Also relaxed: the same site from a starting structure with an anion in the empty site, 0.14 eV higher (its largest move is O's 2.06 Å, its shortest new contact is O–O at 1.43 Å and its highest filled level lies about 0.7 eV above the valence band); the same site from a starting structure with bonded anions, 0.31 eV higher (its largest move is O's 1.37 Å, its shortest new contact is O–O at 1.25 Å and its highest filled level lies about 0.3 eV above the valence band); the same site from a starting structure with bonded anions, 0.61 eV higher (its largest move is O's 1.18 Å and its shortest new contact is O–O at 1.33 Å); the same site from a starting structure with an anion in the empty site, 0.68 eV higher; the same site from a starting structure with bonded anions, 1.04 eV higher; the same site from the undistorted crystal, 2.12 eV higher.", "The remaining notes are on the crystal's structure and ground state.", "Without a U, the gap in r²SCAN of a compound with moments on an open d shell can be several times too narrow."]}, "run_times": {"this_property": ["The learned potential PET-OMat, relaxations of a supercell with a vacancy (125 atoms, 1 defect position): 3.0 min on 16 vCPUs (Intel Xeon).", "r²SCAN relaxation in a fixed cell, 9 runs (8 k-points, spin-polarised): from 2.3 min (126 atoms, 6 steps) to 6.4 min (125 atoms, 12 steps) on 16 vCPUs, summing to 35 min.", "r²SCAN single point, 7 runs (spin-polarised): from 20 s (42 atoms, 36 k-points) to 2.3 min (125 atoms, 8 k-points) on 16 vCPUs (AMD EPYC), summing to 11 min.", "Together these used 13 vCPU-hours.", "Its runs, timed or not, include those on the perfect crystal, but not any shared ones behind its element's energy."]}}